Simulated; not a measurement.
{"formula": "Tl2TmYSe4", "space_group": "P2/m", "property": "refractive index and optical absorption", "method": {"name": "r²SCAN+rVV10 by independent particles, moved to HSE06's gap, without excitons, local fields, phonons or spin–orbit coupling", "program": "our DFT code", "known_error": "We have no test with 4f electrons held in the core, and in our tests on 54 other crystals with direct gaps over 1.2 eV, it missed the refractive index measured below the gap by 3% on average."}, "notes": ["If p, d or f levels of Tl form a band edge, spin–orbit coupling mixes them, which can brighten a weak or forbidden transition, though not one that parity forbids. The 4f electrons of Tm are held in the core, so every transition from or to them is missing, and the real crystal can absorb light below these onsets.", "The onsets share the error of HSE06's gap. In our tests on six semiconductors with 4f electrons in the core, HSE06's gap was narrower than the measured one, mostly an edge of absorption, by 0.35 eV on average and by up to 0.6.", "Coordinates of k are in the reciprocal axes of the conventional cell.", "The remaining notes are on the crystal's structure and ground state.", "Tm is calculated as trivalent, with its 4f electrons held in the core, so their moment and levels are left out. Its PAW file is pslibrary's, regenerated with an added f projector that was set by agreement with VASP.", "Tm's empty 4f level may really lie below the conduction band, and narrow the gap.", "The gap in r²SCAN+rVV10 is typically 20 to 30% too narrow, by our tests.", "With spin–orbit coupling a gap in r²SCAN+rVV10 is usually too narrow, so it needn't be nearer the real one than the gap without.", "The ground state's values with spin–orbit coupling are our DFT code's without it, plus the changes that VASP finds in r²SCAN, since our DFT code can't add it with our PAW files that hold 4f electrons in the core."], "caution": "Some of these results are doubtful; see the notes after them.", "structure": {"cell": {"a": 7.115, "b": 4.107, "c": 8.054, "beta": 107.12}, "sites": [["Tl", "1a", 0, 0, 0], ["Tl", "1e", 0.5, 0.5, 0], ["Tm", "1f", 0, 0.5, 0.5], ["Y", "1g", 0.5, 0, 0.5], ["Se", "2m", 0.2309, 0, 0.7036], ["Se", "2n", 0.2613, 0.5, 0.2947]], "relaxed_in": "r²SCAN+rVV10", "starting_structure": "a calculated one from the Alexandria database"}, "values": {"refractive_index_at_long_wavelengths": 2.71, "electronic_permittivity": 7.37, "refractive_index_at_589_nm": 2.95, "refractive_index_at_589_nm_by_polarisation": {"along b": 2.9, "along a": 2.91, "perpendicular to the ab plane": 3.05}, "birefringence_at_long_wavelengths": 0.111, "birefringence_at_589_nm": 0.143, "abbe_number": null, "onset_of_direct_absorption_at_1_per_μm_eV": 3.0, "onset_above_band_gap_eV": 1.38, "onset_of_direct_absorption_at_10_per_μm_eV": 3.46, "direct_absorption_at_589_nm_per_μm": 0.0082, "efficiency_of_an_ideal_solar_cell_0.5_μm_thick_by_direct_absorption_percent": 2.8}, "ground_state": {"method": "r²SCAN+rVV10", "program": "our DFT code", "energy_above_hull_meV_per_atom": 1, "magnetic_order_without_4f_moments": "none"}, "notes_on_the_results": {"notes": ["Every transition is moved up by 0.33 eV, which makes the least direct gap 1.86 eV, as in HSE06. The band gap in HSE06 is 1.62 eV, and without phonons nothing is absorbed between the two.", "The transition across r²SCAN+rVV10's least direct gap, at the zone-boundary point k = (0, 0, 0.5), is weak: its Kane energy 2|p|²/m is 0.01 eV, as a mean over polarisations. The first transition at that point whose mean Kane energy is 1 eV or more lies 1.14 eV higher.", "Direct absorption that is under 1 per μm, but can still matter in a thick piece, begins at the least direct gap of 1.86 eV.", "The polarisations' onsets lie close together: their spread, from where one reaches 1 per μm to where all do, is 0.07 eV.", "Up to 9 eV, the mean ε₂, smoothed by 0.1 eV, has peaks of 16 at 4.6 eV and 3.5 at 8.1 eV.", "Light of 589 nm lies above the direct gap, so the index there is the real part of a complex one, which we haven't tested and which can change fast with the wavelength. The mean index rises by 0.2164 from 656 to 486 nm, for an Abbe number of 9.0, which doesn't count, since the crystal absorbs at or near those wavelengths.", "Sunlight (AM1.5G) offers 24.8 mA/cm² above the band gap of 1.62 eV, of which a film 500 nm thick on a mirror, with no reflection at its front, absorbs 2.4 by direct transitions. With only the radiative loss of a perfect absorber with that gap, a film's efficiency would be 2.8%.", "Spin–orbit coupling, which is left out, narrows the least direct gap by an estimated 0.05 eV, and may move the onsets by as much.", "The remaining notes are on the crystal's structure and ground state.", "The ground state's band edges weren't searched for again with spin–orbit coupling, so its gap with that may be too wide."]}, "run_times": {"this_property": ["Our DFT code, HSE06 single point with band energies (8 atoms, 72 k-points, bands at 4 k-points): 3.5 min on 16 vCPUs (Intel Xeon).", "Our DFT code, r²SCAN+rVV10 single point with independent-particle optics (8 atoms, 72 k-points, 107 bands, k·p interpolation between the k-points): 2.4 min on 4 vCPUs (Intel Xeon).", "Our DFT code, r²SCAN+rVV10 single point with independent-particle optics (8 atoms, 72 k-points, 1 k-point for the optics, 26 empty bands): 30 s on 4 vCPUs (Intel Xeon).", "Together these used 68 vCPU-minutes."]}}